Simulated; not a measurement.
{"formula": "CsAlH2", "space_group": "Cmcm", "property": "spin–orbit splittings at the band edges", "method": {"name": "r²SCAN with spin–orbit coupling", "program": "dft", "known_error": "In our tests on 11 semiconductors with no atom heavier than tellurium, r²SCAN's split-off energies were typically 5% under the measured ones (in Carrier and Wei, arXiv:cond-mat/0403409), while its gaps are usually too narrow, and its spin splittings have had only one test against measurement (Sakano et al., arXiv:1205.3005)."}, "notes": ["The bands, and so the gap, were made self-consistent with spin–orbit coupling, with no atom moved.", "The crystal has an inversion, which with time reversal keeps every level twofold, so no band's spins are split."], "values": {"r²SCAN_gap_without_the_coupling_eV": 1.04, "r²SCAN_gap_with_the_coupling_eV": 1.04, "valence_top_at": "Γ", "conduction_bottom_at": "Γ", "valence_spin_splitting_meV": 0, "valence_spin_splitting_coefficient_α_eV_Å": 0, "conduction_spin_splitting_meV": 0, "conduction_spin_splitting_coefficient_α_eV_Å": 0}, "structure": {"cell": {"a": 6.087, "b": 12.906, "c": 4.869}, "sites": [["Cs", "4c", 0, 0.1478, 0.25], ["Al", "4c", 0, 0.4527, 0.25], ["H", "8g", 0.2094, 0.3688, 0.25]], "relaxed_in": "r²SCAN", "starting_structure": "a calculated one from the Open Quantum Materials Database"}, "ground_state": {"method": "r²SCAN", "program": "dft", "energy_above_hull_meV_per_atom": 2, "magnetic_order": "none"}, "notes_on_the_results": {"notes": ["Without the coupling, neither edge is a threefold level that lies clear of the other bands, so no split-off energy is given.", "The remaining notes are on the crystal's structure and ground state.", "At its size, the gap in r²SCAN is typically 20 to 40% too narrow, by our tests, and can be under half the real one."]}, "run_times": {"this_property": ["r²SCAN+SOC single point with band energies (8 atoms, 48 k-points, with a search for the band edges over many further k-points): 7 s on 16 vCPUs (Intel Xeon)."]}}